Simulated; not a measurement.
{"formula": "La2FeRhSi4", "space_group": "Amm2", "property": "magnetic moments under pressure", "method": {"name": "r²SCAN, from cells of slightly less and more volume with the shape and atoms relaxed, at 0 K", "program": "dft", "known_error": "In our tests of r²SCAN on three strongly magnetic metals, the net moment's fall with pressure was within 12% of the measured one in two of them, but three times too small in YFe₂, and in 29 crystals whose d ln m/d ln V was 1 or more, another meta-GGA found no magnetic order in half, and typically differed by a factor of two in the rest."}, "notes": ["The remaining notes are on the crystal's structure and ground state.", "r²SCAN puts the magnetic metals Cr, Fe and Co too low in energy beside many of their compounds, so one that has been made can seem unstable, most of all where that element is among its competing phases.", "r²SCAN can give a metal moments that are too large, or that the real one lacks, and can choose the wrong order."], "caution": "Some of these results are doubtful; see the notes after them.", "structure": {"cell": {"a": 4.129, "b": 4.268, "c": 17.142}, "sites": [["La", "2a", 0, 0, 0], ["La", "2b", 0.5, 0, 0.2073], ["Fe", "2a", 0, 0, 0.3539], ["Rh", "2b", 0.5, 0, 0.8547], ["Si", "2a", 0, 0, 0.6404], ["Si", "2a", 0, 0, 0.7885], ["Si", "2b", 0.5, 0, 0.4202], ["Si", "2b", 0.5, 0, 0.5668]], "relaxed_in": "r²SCAN", "starting_structure": "a calculated one from the Open Quantum Materials Database"}, "values": {"log_moment_slope_with_log_volume": null, "hydrostatic_bulk_modulus_GPa": 102}, "ground_state": {"method": "r²SCAN", "program": "dft", "energy_above_hull_meV_per_atom": 35, "magnetic_order": "antiferromagnetic"}, "notes_on_the_results": {"notes": ["With 2% less and more volume (steps of 0.02 in ln V), and the shape and atoms relaxed, in the same magnetic order, the pressure changes by +2.08 and −2.01 GPa, which is a bulk modulus of 102 GPa. Each 1% of volume changes a by 0.35%, b by 0.31% and c by 0.34%.", "The integral of the spin density's size, which is 0.37 μB per atom, changes by −5.83% when squeezed and by +2.73% when stretched. Those make no single slope, as where the spin state changes. The squeezed side alone gives a d ln m/d ln V of 2.92 and the stretched side 1.37, and neither counts as a result.", "Its elastic constants didn't settle whether the structure is mechanically stable, and these results are for it with its symmetry kept."]}, "run_times": {"this_property": ["r²SCAN relaxation in a fixed cell, 9 runs (16 atoms, 288 k-points, spin-polarised): from 2.9 min (4 steps) to 15 min (10 steps) on 16 vCPUs, summing to 69 min."]}}